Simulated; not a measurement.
{"formula": "Y3Sn2Si2", "space_group": "C2/m", "property": "plasma frequency and Fermi velocity", "method": {"name": "r²SCAN", "program": "The DFT code and BoltzTraP2 26.3.1", "known_error": "In our tests on 28 metals, its plasma frequencies missed the measured ones by 13% in the median and were mostly too high, most of all in the magnets Fe and FeSn, at 1.7 and 2.6 times the measured."}, "notes": ["BoltzTraP2 interpolated the bands from 2496 irreducible k-points. The sums over the Fermi surface are at 300 K, without spin–orbit coupling. The plasma frequency is Drude's, unscreened. All electrons are taken to have one mean free path λ, which isn't calculated. Correlations that make electrons heavier are left out."], "structure": {"cell": {"a": 11.108, "b": 4.275, "c": 7.811, "beta": 115.39}, "sites": [["Y", "2a", 0, 0, 0], ["Y", "4i", 0.1802, 0, 0.6537], ["Sn", "4i", 0.4571, 0, 0.6678], ["Si", "4i", 0.2935, 0, 0.0699]], "relaxed_in": "r²SCAN", "starting_structure": "a calculated one from the Alexandria database"}, "values": {"plasma_frequency_eV": 3.3, "rms_fermi_velocity_1e5_m_per_s": 4.89, "resistivity_times_mean_free_path_1e-16_ohm_m2": 23.5, "lowest_plasma_frequency_eV": 2.91, "highest_plasma_frequency_eV": 3.66, "resistivity_times_mean_free_path_along_best_axis_1e-16_ohm_m2": 18.5, "resistivity_times_mean_free_path_along_worst_axis_1e-16_ohm_m2": 27.8}, "ground_state": {"method": "r²SCAN", "program": "dft", "energy_above_hull_meV_per_atom": 69, "magnetic_order": "none"}, "notes_on_the_results": {"notes": ["The plasma frequency is 3.66 eV at 7° from the normal to the ab plane, 3.29 along b and 2.91 at 7° from a, with a root mean square of 3.30. On their own k-mesh, these sums have 0.42 states per eV and atom at the Fermi level.", "The resistivity times λ is 18.5 × 10⁻¹⁶ Ω m² at 11° from c, 26.6 along b and 27.8 at 11° from the normal to the bc plane, with a harmonic mean of 23.5."]}, "run_times": {"this_property": ["r²SCAN single point with band energies, 7 runs (7 atoms, 288 k-points): from 6 s (bands at 320 k-points) to 35 s (bands at 947 k-points) on 16 vCPUs, summing to 1.7 min.", "BoltzTraP2, band interpolation and Boltzmann transport, 4 runs (7 atoms, 4 bands): from 3 s (128 irreducible k-points) to 31 s (2,496 irreducible k-points) on 4 vCPUs (AMD EPYC), summing to 43 s.", "Together these used 30 vCPU-minutes."]}}